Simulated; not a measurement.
{"material": "Mo₃Os on diamond(111)", "family": "contacts to diamond", "design": {"semiconductor": "diamond", "face": "(111)", "contact": "Mo3Os", "termination": null}, "name": "Mo₃Os on diamond(111)", "semiconductor": "diamond", "semiconductor_face": "(111)", "contact": "Mo3Os", "contact_structure": "relaxed from COD 1538575", "contact_space_group": "Pm-3n", "spin": "none, so any magnetic order is left out", "terminating_element": null, "segregated_element": null, "method": "Periodic cells of alternating semiconductor and contact, each with two interfaces and its own orientation of the contact, which takes the strain. The learned potential PET-MAD chose each cell's endings and arrangement. Our DFT code then relaxed all but the semiconductor's middle in r²SCAN (PAW, 480 eV). A barrier joins r²SCAN's Fermi level to the bulk's HSE06 band edges through the electrostatic potential in that middle, with spin–orbit coupling in the valence edge. It and the interface energy are means of the cell's two interfaces. The interface energy is against the bulk semiconductor and the strained contact, whose strain energy is the learned potential's, at the chemical potentials given, which are in the middle of any range that is left free, and against the pure element for any added atoms. That with no reservoir has each cell at the potentials that favour it least, of those that the two crystals allow. A relaxation has settled once its forces are under 0.12 eV/Å and the next step promises under 0.03 eV, or once they are under 0.35 eV/Å and two steps have gained under 0.03 eV.", "check_against_measurements": {"summary": "This method failed its comparison with measurements on such contacts. Against published hole barriers of 38 contacts on bare or terminated diamond, it was 0.62 eV off (root mean square), and 0.31 eV too high on average. The difference between two contacts or terminations was 0.66 eV off, which ties with the 0.67 eV of predicting none. Compounds and interface energies are unchecked. That comparison came before terminated faces were made to keep their order, and a rerun of most of those cases was no better. The calculated gap is 5.30 eV, against a measured 5.47 (as quoted by Baumann and Nemanich, Journal of Applied Physics 83, 2072, 1998). So these values are this method's, and aren't known to be a real contact's.", "properties": {}}, "notes": ["every interface is clean and at 0 K; the search lets the outer 3 to 4 Å of each crystal mix, which for a reactive metal can take up most or all of the contact, as that may be only 11 Å thick", "the search is short and can miss the lowest arrangement, and the barriers have no image lowering or band bending", "the k-mesh is shifted to leave out the zone's centre, so states at a band's very edge aren't sampled; a negative barrier means that the Fermi level lies in the band, and its size is rough", "VASP supplied the band edges' small steps from the k-mesh to the true extrema, and the spin–orbit shift"], "electron_barrier_eV": 4.02, "hole_barrier_eV": 1.28, "hse06_band_gap_eV": 5.3, "interface_energy_J_per_m2": 4.01, "interface_energy_with_no_reservoir_J_per_m2": 4.01, "values_are": "means over the cells", "cells_without_a_result": 0, "barrier_standard_error_eV": 0.1, "barrier_standard_error_is": "from the 0.14 eV by which such a contact's cells usually scatter", "chemical_potentials_against_the_elements_eV": {"C": 0.0, "Mo": 0.01, "Os": 0.01}, "cells": [{"contact_face": "(111)", "contact_strains_percent": [-5.2, -5.2], "area_angstrom2": 38.4, "formula": "C126Mo32Os9", "electron_barrier_eV": 4.05, "hole_barrier_eV": 1.24, "interface_energy_J_per_m2": 3.91, "k_mesh": [6, 6, 1], "largest_force_eV_per_angstrom": 0.285, "relaxation_settled": true, "thickest_mixed_layer_angstrom": 0.0, "contact_atoms": 41, "contact_atoms_over_3.6_angstrom_from_the_semiconductors": 31, "structure_from_the_learned_potential": {"lattice_angstrom": [[-1.259, 6.541, 0.0], [-5.035, -4.361, 0.0], [1.255, 3.629, 34.641]], "species": ["Mo", "Mo", "Mo", "Os", "Mo", "Mo", "Mo", "Os", "Mo", "Mo", "Mo", "Mo", "C", "C", "C", "C", "C", "C", "C", "C", "C", "C", "C", "C", "C", "C", "C", "C", "C", "C", "C", "C", "C", "C", "C", "C", "C", "C", "C", "C", "C", "C", "C", "C", "C", "C", "C", "C", "C", "C", "C", "C", "C", "C", "C", "C", "C", "C", "C", "C", "C", "C", "C", "C", "C", "C", "C", "C", "C", "C", "C", "C", "C", "C", "C", "C", "C", "C", "C", "C", "C", "C", "C", "C", "C", "C", "C", "C", "C", "C", "C", "C", "C", "C", "C", "C", "C", "C", "C", "C", "C", "C", "C", "C", "C", "C", "C", "C", "C", "C", "C", "C", "C", "C", "C", "C", "C", "C", "C", "C", "C", "C", "C", "C", "C", "C", "C", "C", "C", "C", "C", "C", "C", "C", "C", "C", "C", "C", "Mo", "Mo", "Mo", "Mo", "Os", "Mo", "Mo", "Mo", "Os", "Mo", "Mo", "Mo", "Os", "Mo", "Mo", "Mo", "Os", "Mo", "Mo", "Mo", "Os", "Mo", "Mo", "Mo", "Os", "Mo", "Mo", "Mo", "Os"], "cartesian_positions_angstrom": [[-3.784, 1.86, -13.471], [-2.79, 4.533, -13.469], [-0.973, 2.331, -13.47], [-6.291, 2.185, -12.691], [-3.487, -2.428, -12.086], [-2.441, 0.381, -12.082], [-5.394, -0.124, -12.091], [-2.518, 2.909, -10.902], [-4.739, 1.723, -10.356], [-0.38, 1.585, -10.358], [-2.435, 5.419, -10.36], [-3.774, -0.72, -10.114], [-2.518, 2.909, -8.578], [-1.253, 0.718, -8.474], [-1.25, 5.095, -8.476], [-5.051, 2.912, -8.474], [-2.506, -1.464, -8.449], [-5.044, -1.46, -8.446], [-3.776, 0.744, -8.448], [-1.269, 3.636, -8.023], [-3.776, 3.622, -8.024], [-2.508, 1.464, -8.022], [-5.045, 1.462, -7.972], [-5.036, -2.917, -7.967], [-1.248, -0.722, -7.973], [-3.773, -0.725, -7.931], [-1.267, 3.63, -6.435], [-3.776, 3.63, -6.437], [-2.513, 1.462, -6.433], [-5.034, -2.909, -6.408], [-5.036, 1.455, -6.412], [-1.253, -0.73, -6.412], [-3.779, -0.721, -6.396], [-1.257, 2.18, -5.912], [-3.775, 2.185, -5.916], [-2.52, 4.355, -5.917], [-2.511, 0.006, -5.913], [-5.045, 0.001, -5.912], [-3.776, -2.181, -5.916], [0.0, -0.0, -5.909], [-2.517, 0.002, -4.366], [-2.523, 4.35, -4.366], [-1.259, 2.181, -4.362], [-3.777, 2.179, -4.364], [0.001, -0.001, -4.364], [-5.042, 0.002, -4.363], [-3.778, -2.182, -4.368], [-5.037, -1.452, -3.849], [-1.268, 5.084, -3.85], [-3.776, 0.725, -3.855], [-5.034, 2.909, -3.851], [-1.26, 0.726, -3.85], [-2.52, 2.9, -3.85], [-2.519, -1.455, -3.852], [-5.036, -1.454, -2.313], [-1.259, 5.088, -2.313], [-3.777, 0.727, -2.313], [-5.036, 2.907, -2.313], [-1.259, 0.727, -2.313], [-2.518, 2.907, -2.313], [-2.518, -1.454, -2.313], [-3.777, -0.727, -1.799], [-5.036, 1.454, -1.799], [-2.518, 1.454, -1.799], [-3.777, 3.634, -1.799], [-5.036, -2.907, -1.799], [-1.259, 3.634, -1.799], [-1.259, -0.727, -1.799], [-3.777, -0.727, -0.257], [-5.036, 1.454, -0.257], [-2.518, 1.454, -0.257], [-3.777, 3.634, -0.257], [-5.036, -2.907, -0.257], [-1.259, 3.634, -0.257], [-1.259, -0.727, -0.257], [-2.518, 0.0, 0.257], [-3.777, 2.18, 0.257], [-1.259, 2.18, 0.257], [-2.518, 4.361, 0.257], [-3.777, -2.18, 0.257], [-5.036, 0.0, 0.257], [-1.259, 6.541, 0.257], [-2.518, 0.0, 1.799], [-3.777, 2.18, 1.799], [-1.259, 2.18, 1.799], [-2.518, 4.361, 1.799], [-3.777, -2.18, 1.799], [-5.036, 0.0, 1.799], [-1.259, 6.541, 1.799], [-1.259, 0.727, 2.313], [-2.518, 2.907, 2.313], [-5.036, -1.454, 2.313], [-1.259, 5.088, 2.313], [-2.518, -1.454, 2.313], [-3.777, 0.727, 2.313], [-5.036, 2.907, 2.313], [-1.264, 0.732, 3.857], [-2.515, 2.907, 3.854], [-5.04, -1.45, 3.844], [-1.255, 5.088, 3.852], [-2.517, -1.456, 3.849], [-3.778, 0.725, 3.848], [-5.031, 2.91, 3.855], [-3.778, -0.729, 4.358], [-5.03, 1.455, 4.364], [-1.258, -0.729, 4.362], [-5.036, -2.901, 4.356], [-2.525, 1.455, 4.367], [-1.259, 3.637, 4.363], [-3.771, 3.634, 4.367], [-3.775, -0.732, 5.902], [-5.029, 1.458, 5.914], [-1.265, -0.731, 5.911], [-5.04, -2.903, 5.905], [-1.258, 3.636, 5.911], [-2.518, 1.463, 5.916], [-3.772, 3.628, 5.916], [-3.775, -2.184, 6.404], [-5.038, -4.36, 6.39], [-5.03, 0.001, 6.402], [-2.522, 0.004, 6.399], [-3.769, 2.18, 6.442], [-2.517, 4.354, 6.43], [-1.262, 2.189, 6.431], [-5.036, -4.365, 7.928], [-3.772, -2.17, 7.968], [-5.031, -0.006, 7.965], [-2.521, -0.009, 7.963], [-3.769, 2.168, 8.029], [-2.527, 4.353, 8.017], [-1.249, 2.194, 8.019], [-1.267, 0.734, 8.445], [-1.263, 5.072, 8.448], [-5.025, 2.912, 8.444], [-2.521, -1.445, 8.475], [-3.781, 0.704, 8.468], [-5.015, -1.452, 8.474], [-2.514, 2.902, 8.567], [-5.032, -4.356, 10.115], [-2.598, 0.396, 10.355], [-5.342, -0.27, 10.359], [-3.388, -2.305, 10.364], [-2.518, 2.906, 10.897], [-5.326, -2.656, 12.09], [-4.673, 1.574, 12.091], [-1.332, -1.098, 12.092], [-3.776, -0.724, 12.675], [-1.243, 3.958, 13.477], [-2.249, 1.283, 13.478], [-4.063, 3.486, 13.475], [-5.037, -4.359, 14.279], [-2.229, -1.256, 15.026], [-5.012, -1.808, 15.027], [-4.095, 0.883, 15.03], [-2.52, 2.909, 15.787], [-1.56, 0.549, 16.554], [-0.958, 4.916, 16.556], [-3.778, -3.285, 16.557], [-3.778, -0.727, 17.32], [-0.957, 2.357, 18.085], [-3.774, 1.828, 18.088], [-2.826, 4.534, 18.09], [-0.002, 0.001, 18.857], [-5.332, -0.198, 19.612], [-3.464, -2.338, 19.614], [-2.539, 0.35, 19.612], [-2.519, 2.905, 20.363]]}, "structure_relaxed_in_r2scan": {"lattice_angstrom": [[-1.259, 6.541, 0.0], [-5.035, -4.361, 0.0], [1.229, 3.662, 34.78]], "species": ["Mo", "Mo", "Mo", "Os", "Mo", "Mo", "Mo", "Os", "Mo", "Mo", "Mo", "Mo", "C", "C", "C", "C", "C", "C", "C", "C", "C", "C", "C", "C", "C", "C", "C", "C", "C", "C", "C", "C", "C", "C", "C", "C", "C", "C", "C", "C", "C", "C", "C", "C", "C", "C", "C", "C", "C", "C", "C", "C", "C", "C", "C", "C", "C", "C", "C", "C", "C", "C", "C", "C", "C", "C", "C", "C", "C", "C", "C", "C", "C", "C", "C", "C", "C", "C", "C", "C", "C", "C", "C", "C", "C", "C", "C", "C", "C", "C", "C", "C", "C", "C", "C", "C", "C", "C", "C", "C", "C", "C", "C", "C", "C", "C", "C", "C", "C", "C", "C", "C", "C", "C", "C", "C", "C", "C", "C", "C", "C", "C", "C", "C", "C", "C", "C", "C", "C", "C", "C", "C", "C", "C", "C", "C", "C", "C", "Mo", "Mo", "Mo", "Mo", "Os", "Mo", "Mo", "Mo", "Os", "Mo", "Mo", "Mo", "Os", "Mo", "Mo", "Mo", "Os", "Mo", "Mo", "Mo", "Os", "Mo", "Mo", "Mo", "Os", "Mo", "Mo", "Mo", "Os"], "cartesian_positions_angstrom": [[-3.702, 1.876, -13.532], [-2.793, 4.491, -13.489], [-0.974, 2.361, -13.546], [-6.264, 2.173, -12.731], [-3.47, -2.396, -12.128], [-2.433, 0.389, -12.077], [-5.35, -0.128, -12.158], [-2.511, 2.91, -10.966], [-4.711, 1.737, -10.417], [-0.387, 1.561, -10.402], [-2.425, 5.372, -10.4], [-3.771, -0.753, -10.148], [-2.518, 2.907, -8.57], [-1.252, 0.726, -8.48], [-1.268, 5.099, -8.473], [-5.05, 2.906, -8.486], [-2.502, -1.461, -8.459], [-5.047, -1.463, -8.459], [-3.785, 0.74, -8.466], [-1.265, 3.635, -8.03], [-3.778, 3.625, -8.032], [-2.516, 1.457, -8.032], [-5.049, 1.46, -7.972], [-5.039, -2.914, -7.963], [-1.255, -0.718, -7.96], [-3.775, -0.725, -7.936], [-1.266, 3.631, -6.436], [-3.769, 3.623, -6.44], [-2.516, 1.456, -6.436], [-5.035, -2.904, -6.41], [-5.037, 1.457, -6.411], [-1.257, -0.725, -6.407], [-3.778, -0.729, -6.402], [-1.264, 2.18, -5.918], [-3.772, 2.179, -5.924], [-2.518, 4.359, -5.923], [-2.513, 0.002, -5.913], [-5.043, 0.003, -5.916], [-3.768, -2.19, -5.912], [0.0, 0.003, -5.903], [-2.518, -0.002, -4.368], [-2.517, 4.359, -4.374], [-1.257, 2.176, -4.368], [-3.779, 2.177, -4.374], [0.002, -0.004, -4.363], [-5.035, 0.004, -4.371], [-3.776, -2.179, -4.369], [-5.035, -1.449, -3.859], [-1.258, 5.084, -3.855], [-3.774, 0.725, -3.853], [-5.036, 2.91, -3.855], [-1.258, 0.722, -3.854], [-2.517, 2.904, -3.859], [-2.518, -1.459, -3.856], [-5.036, -1.454, -2.313], [-1.259, 5.088, -2.313], [-3.777, 0.727, -2.313], [-5.036, 2.907, -2.313], [-1.259, 0.727, -2.313], [-2.518, 2.907, -2.313], [-2.518, -1.454, -2.313], [-3.777, -0.727, -1.799], [-5.036, 1.454, -1.799], [-2.518, 1.454, -1.799], [-3.777, 3.634, -1.799], [-5.036, -2.907, -1.799], [-1.259, 3.634, -1.799], [-1.259, -0.727, -1.799], [-3.777, -0.727, -0.257], [-5.036, 1.454, -0.257], [-2.518, 1.454, -0.257], [-3.777, 3.634, -0.257], [-5.036, -2.907, -0.257], [-1.259, 3.634, -0.257], [-1.259, -0.727, -0.257], [-2.518, 0.0, 0.257], [-3.777, 2.18, 0.257], [-1.259, 2.18, 0.257], [-2.518, 4.361, 0.257], [-3.777, -2.18, 0.257], [-5.036, 0.0, 0.257], [-1.259, 6.541, 0.257], [-2.518, 0.0, 1.799], [-3.777, 2.18, 1.799], [-1.259, 2.18, 1.799], [-2.518, 4.361, 1.799], [-3.777, -2.18, 1.799], [-5.036, 0.0, 1.799], [-1.259, 6.541, 1.799], [-1.259, 0.727, 2.313], [-2.518, 2.907, 2.313], [-5.036, -1.454, 2.313], [-1.259, 5.088, 2.313], [-2.518, -1.454, 2.313], [-3.777, 0.727, 2.313], [-5.036, 2.907, 2.313], [-1.26, 0.724, 3.853], [-2.516, 2.903, 3.858], [-5.036, -1.46, 3.857], [-1.258, 5.089, 3.856], [-2.519, -1.455, 3.855], [-3.778, 0.726, 3.855], [-5.032, 2.905, 3.855], [-3.778, -0.729, 4.361], [-5.032, 1.454, 4.37], [-1.259, -0.731, 4.363], [-5.037, -2.914, 4.367], [-2.516, 1.45, 4.373], [-1.258, 3.634, 4.37], [-3.772, 3.633, 4.373], [-3.775, -0.731, 5.9], [-5.022, 1.453, 5.915], [-1.264, -0.732, 5.906], [-5.039, -2.905, 5.912], [-1.262, 3.632, 5.921], [-2.515, 1.458, 5.921], [-3.772, 3.628, 5.924], [-3.777, -2.184, 6.407], [-5.034, -4.367, 6.402], [-5.034, -0.002, 6.408], [-2.519, -0.001, 6.406], [-3.764, 2.178, 6.444], [-2.519, 4.357, 6.434], [-1.26, 2.186, 6.436], [-5.037, -4.359, 7.936], [-3.774, -2.173, 7.96], [-5.028, -0.002, 7.969], [-2.524, -0.004, 7.96], [-3.773, 2.174, 8.036], [-2.528, 4.358, 8.031], [-1.254, 2.191, 8.028], [-1.275, 0.736, 8.457], [-1.258, 5.076, 8.464], [-5.024, 2.918, 8.459], [-2.53, -1.447, 8.48], [-3.772, 0.711, 8.474], [-5.019, -1.448, 8.484], [-2.517, 2.906, 8.565], [-5.044, -4.332, 10.147], [-2.614, 0.443, 10.399], [-5.362, -0.282, 10.415], [-3.391, -2.286, 10.4], [-2.526, 2.906, 10.964], [-5.344, -2.69, 12.127], [-4.72, 1.583, 12.154], [-1.345, -1.116, 12.075], [-3.809, -0.719, 12.73], [-1.335, 3.941, 13.533], [-2.244, 1.326, 13.489], [-4.063, 3.454, 13.545], [-5.06, -4.351, 14.322], [-2.232, -1.24, 15.079], [-5.022, -1.764, 15.069], [-4.111, 0.875, 15.108], [-2.526, 2.91, 15.862], [-1.585, 0.566, 16.618], [-0.96, 4.944, 16.604], [-3.807, -3.274, 16.607], [-3.792, -0.713, 17.388], [-0.962, 2.368, 18.16], [-3.777, 1.848, 18.171], [-2.848, 4.532, 18.174], [-0.023, 0.025, 18.917], [-5.352, -0.185, 19.698], [-3.473, -2.301, 19.67], [-2.563, 0.337, 19.71], [-2.525, 2.925, 20.454]]}}, {"contact_face": "(111)", "contact_strains_percent": [-5.2, -5.2], "area_angstrom2": 38.4, "formula": "C126Mo24Os9", "electron_barrier_eV": 3.98, "hole_barrier_eV": 1.32, "interface_energy_J_per_m2": 4.11, "k_mesh": [6, 6, 1], "largest_force_eV_per_angstrom": 0.219, "relaxation_settled": true, "thickest_mixed_layer_angstrom": 0.0, "contact_atoms": 33, "contact_atoms_over_3.6_angstrom_from_the_semiconductors": 23, "structure_from_the_learned_potential": {"lattice_angstrom": [[-1.259, 6.541, 0.0], [-5.035, -4.361, 0.0], [-1.26, -0.728, 31.675]], "species": ["Os", "Mo", "Mo", "Mo", "Os", "Mo", "Mo", "Mo", "Os", "C", "C", "C", "C", "C", "C", "C", "C", "C", "C", "C", "C", "C", "C", "C", "C", "C", "C", "C", "C", "C", "C", "C", "C", "C", "C", "C", "C", "C", "C", "C", "C", "C", "C", "C", "C", "C", "C", "C", "C", "C", "C", "C", "C", "C", "C", "C", "C", "C", "C", "C", "C", "C", "C", "C", "C", "C", "C", "C", "C", "C", "C", "C", "C", "C", "C", "C", "C", "C", "C", "C", "C", "C", "C", "C", "C", "C", "C", "C", "C", "C", "C", "C", "C", "C", "C", "C", "C", "C", "C", "C", "C", "C", "C", "C", "C", "C", "C", "C", "C", "C", "C", "C", "C", "C", "C", "C", "C", "C", "C", "C", "C", "C", "C", "C", "C", "C", "C", "C", "C", "C", "C", "C", "C", "C", "C", "Os", "Mo", "Mo", "Mo", "Os", "Mo", "Mo", "Mo", "Os", "Mo", "Mo", "Mo", "Os", "Mo", "Mo", "Mo", "Os", "Mo", "Mo", "Mo", "Os", "Mo", "Mo", "Mo"], "cartesian_positions_angstrom": [[-1.254, 5.098, -12.786], [-3.814, 0.429, -12.071], [-0.965, 0.851, -12.066], [-2.754, 3.104, -12.068], [-3.767, -2.168, -11.316], [-5.135, 1.892, -10.451], [-0.827, 3.525, -10.452], [-1.571, -1.027, -10.447], [-2.515, 1.462, -10.055], [-1.257, 5.09, -8.517], [-5.037, -1.454, -8.496], [-2.514, -1.451, -8.498], [-5.036, 2.907, -8.491], [-2.516, 2.894, -8.441], [-1.27, 0.739, -8.437], [-3.76, 0.736, -8.435], [-3.78, 3.636, -8.027], [-5.03, -2.901, -8.024], [-3.773, -0.731, -8.029], [-1.251, 3.626, -8.0], [-1.269, -0.725, -7.994], [-5.026, 1.464, -8.001], [-2.515, 1.458, -7.886], [-3.782, 3.633, -6.432], [-3.774, -0.722, -6.434], [-5.027, -2.897, -6.434], [-5.04, 1.456, -6.418], [-1.252, -0.726, -6.412], [-1.26, 3.64, -6.417], [-2.518, 1.452, -6.358], [-3.775, -2.172, -5.92], [-5.036, -0.001, -5.915], [-2.52, 4.365, -5.919], [-6.296, 2.19, -5.916], [-1.251, 2.182, -5.908], [-3.779, 2.185, -5.905], [-2.514, -0.006, -5.907], [-3.772, -2.179, -4.365], [-5.033, 0.005, -4.369], [-2.516, 4.359, -4.366], [-1.251, 2.184, -4.358], [-5.031, -4.36, -4.364], [-3.778, 2.184, -4.36], [-2.518, -0.009, -4.358], [-5.029, -1.444, -3.857], [-1.254, 5.087, -3.859], [-3.781, 0.726, -3.849], [-5.034, 2.909, -3.847], [-1.253, 0.725, -3.852], [-2.515, 2.91, -3.85], [-2.513, -1.462, -3.847], [-5.036, -1.454, -2.313], [-1.259, 5.088, -2.313], [-3.777, 0.727, -2.313], [-5.036, 2.907, -2.313], [-1.259, 0.727, -2.313], [-2.518, 2.907, -2.313], [-2.518, -1.454, -2.313], [-3.777, -0.727, -1.799], [-5.036, 1.454, -1.799], [-2.518, 1.454, -1.799], [-3.777, 3.634, -1.799], [-5.036, -2.907, -1.799], [-1.259, 3.634, -1.799], [-1.259, -0.727, -1.799], [-3.777, -0.727, -0.257], [-5.036, 1.454, -0.257], [-2.518, 1.454, -0.257], [-3.777, 3.634, -0.257], [-5.036, -2.907, -0.257], [-1.259, 3.634, -0.257], [-1.259, -0.727, -0.257], [-2.518, 0.0, 0.257], [-3.777, 2.18, 0.257], [-1.259, 2.18, 0.257], [-2.518, 4.361, 0.257], [-3.777, -2.18, 0.257], [-5.036, 0.0, 0.257], [-1.259, 6.541, 0.257], [-2.518, 0.0, 1.799], [-3.777, 2.18, 1.799], [-1.259, 2.18, 1.799], [-2.518, 4.361, 1.799], [-3.777, -2.18, 1.799], [-5.036, 0.0, 1.799], [-1.259, 6.541, 1.799], [-1.259, 0.727, 2.313], [-2.518, 2.907, 2.313], [-5.036, -1.454, 2.313], [-1.259, 5.088, 2.313], [-2.518, -1.454, 2.313], [-3.777, 0.727, 2.313], [-5.036, 2.907, 2.313], [-1.262, 0.73, 3.854], [-2.519, 2.906, 3.855], [-5.036, -1.461, 3.846], [-1.254, 5.088, 3.852], [-2.518, -1.458, 3.843], [-3.771, 0.727, 3.854], [-5.034, 2.906, 3.854], [-1.253, 3.632, 4.364], [-1.263, -0.724, 4.357], [-3.774, -0.734, 4.362], [-3.783, 3.634, 4.361], [-5.032, 1.455, 4.364], [-2.516, 1.456, 4.366], [-5.034, -2.913, 4.367], [-1.255, 3.634, 5.908], [-3.781, 3.63, 5.906], [-1.258, -0.722, 5.905], [-3.774, -0.731, 5.916], [-2.514, 1.448, 5.915], [-5.034, -2.913, 5.921], [-5.036, 1.45, 5.918], [-2.517, 4.36, 6.358], [-2.518, -0.001, 6.422], [-5.028, -0.003, 6.419], [-3.776, 2.174, 6.417], [-6.295, 2.178, 6.426], [-1.253, 2.182, 6.429], [-3.777, -2.192, 6.429], [-2.515, 4.355, 7.889], [-5.033, -0.015, 8.0], [-3.783, 2.183, 7.999], [-2.503, 0.0, 8.005], [-1.251, 2.175, 8.026], [-6.295, 2.176, 8.02], [-3.776, -2.186, 8.02], [-2.499, -1.465, 8.434], [-2.52, 2.917, 8.435], [-1.267, 5.069, 8.435], [-1.255, 0.72, 8.497], [-5.033, 2.902, 8.484], [-5.032, -1.456, 8.49], [-3.775, 0.723, 8.519], [-2.516, 4.366, 10.061], [-4.925, -0.423, 10.446], [-4.195, 2.304, 10.447], [-2.183, 0.322, 10.463], [-5.026, -2.898, 11.314], [-1.211, 5.4, 12.067], [-2.8, -1.563, 12.074], [-2.271, 2.725, 12.072], [-3.775, 0.735, 12.784], [-5.343, -1.282, 13.539], [-1.242, 0.385, 13.538], [-4.734, 3.101, 13.541], [-2.514, 4.37, 14.34], [-3.462, -0.883, 15.068], [-2.523, 1.814, 15.07], [-5.331, 1.275, 15.071], [-5.032, -2.896, 15.835], [-1.565, -0.553, 16.606], [-3.764, 3.289, 16.607], [-0.955, 3.825, 16.61], [-3.772, 0.735, 17.336], [-5.98, 2.026, 18.136], [-3.783, -1.82, 18.137], [-1.552, 1.999, 18.138]]}, "structure_relaxed_in_r2scan": {"lattice_angstrom": [[-1.259, 6.541, 0.0], [-5.035, -4.361, 0.0], [-1.201, -0.656, 31.791]], "species": ["Os", "Mo", "Mo", "Mo", "Os", "Mo", "Mo", "Mo", "Os", "C", "C", "C", "C", "C", "C", "C", "C", "C", "C", "C", "C", "C", "C", "C", "C", "C", "C", "C", "C", "C", "C", "C", "C", "C", "C", "C", "C", "C", "C", "C", "C", "C", "C", "C", "C", "C", "C", "C", "C", "C", "C", "C", "C", "C", "C", "C", "C", "C", "C", "C", "C", "C", "C", "C", "C", "C", "C", "C", "C", "C", "C", "C", "C", "C", "C", "C", "C", "C", "C", "C", "C", "C", "C", "C", "C", "C", "C", "C", "C", "C", "C", "C", "C", "C", "C", "C", "C", "C", "C", "C", "C", "C", "C", "C", "C", "C", "C", "C", "C", "C", "C", "C", "C", "C", "C", "C", "C", "C", "C", "C", "C", "C", "C", "C", "C", "C", "C", "C", "C", "C", "C", "C", "C", "C", "C", "Os", "Mo", "Mo", "Mo", "Os", "Mo", "Mo", "Mo", "Os", "Mo", "Mo", "Mo", "Os", "Mo", "Mo", "Mo", "Os", "Mo", "Mo", "Mo", "Os", "Mo", "Mo", "Mo"], "cartesian_positions_angstrom": [[-1.258, 5.064, -12.847], [-3.826, 0.36, -12.101], [-0.958, 0.81, -12.105], [-2.806, 3.102, -12.104], [-3.784, -2.192, -11.316], [-5.138, 1.819, -10.439], [-0.877, 3.525, -10.414], [-1.552, -1.046, -10.438], [-2.503, 1.439, -10.152], [-1.258, 5.083, -8.508], [-5.027, -1.455, -8.491], [-2.523, -1.464, -8.496], [-5.036, 2.907, -8.503], [-2.507, 2.877, -8.449], [-1.29, 0.737, -8.45], [-3.758, 0.744, -8.451], [-3.777, 3.624, -8.036], [-5.038, -2.906, -8.039], [-3.772, -0.727, -8.034], [-1.252, 3.62, -7.986], [-1.274, -0.732, -7.998], [-5.028, 1.464, -7.993], [-2.516, 1.45, -7.886], [-3.776, 3.632, -6.438], [-3.774, -0.729, -6.434], [-5.039, -2.911, -6.439], [-5.038, 1.451, -6.418], [-1.256, -0.728, -6.423], [-1.257, 3.638, -6.412], [-2.52, 1.455, -6.373], [-3.778, -2.185, -5.931], [-5.032, 0.0, -5.918], [-2.52, 4.362, -5.92], [-6.294, 2.178, -5.92], [-1.254, 2.18, -5.907], [-3.781, 2.184, -5.905], [-2.518, -0.006, -5.908], [-3.778, -2.181, -4.374], [-5.032, -0.001, -4.368], [-2.519, 4.364, -4.369], [-1.254, 2.182, -4.365], [-5.036, -4.36, -4.371], [-3.779, 2.186, -4.363], [-2.517, -0.003, -4.366], [-5.034, -1.454, -3.855], [-1.256, 5.087, -3.858], [-3.775, 0.728, -3.857], [-5.037, 2.907, -3.856], [-1.257, 0.726, -3.856], [-2.514, 2.911, -3.856], [-2.52, -1.453, -3.856], [-5.036, -1.454, -2.313], [-1.259, 5.088, -2.313], [-3.777, 0.727, -2.313], [-5.036, 2.907, -2.313], [-1.259, 0.727, -2.313], [-2.518, 2.907, -2.313], [-2.518, -1.454, -2.313], [-3.777, -0.727, -1.799], [-5.036, 1.454, -1.799], [-2.518, 1.454, -1.799], [-3.777, 3.634, -1.799], [-5.036, -2.907, -1.799], [-1.259, 3.634, -1.799], [-1.259, -0.727, -1.799], [-3.777, -0.727, -0.257], [-5.036, 1.454, -0.257], [-2.518, 1.454, -0.257], [-3.777, 3.634, -0.257], [-5.036, -2.907, -0.257], [-1.259, 3.634, -0.257], [-1.259, -0.727, -0.257], [-2.518, 0.0, 0.257], [-3.777, 2.18, 0.257], [-1.259, 2.18, 0.257], [-2.518, 4.361, 0.257], [-3.777, -2.18, 0.257], [-5.036, 0.0, 0.257], [-1.259, 6.541, 0.257], [-2.518, 0.0, 1.799], [-3.777, 2.18, 1.799], [-1.259, 2.18, 1.799], [-2.518, 4.361, 1.799], [-3.777, -2.18, 1.799], [-5.036, 0.0, 1.799], [-1.259, 6.541, 1.799], [-1.259, 0.727, 2.313], [-2.518, 2.907, 2.313], [-5.036, -1.454, 2.313], [-1.259, 5.088, 2.313], [-2.518, -1.454, 2.313], [-3.777, 0.727, 2.313], [-5.036, 2.907, 2.313], [-1.26, 0.728, 3.856], [-2.515, 2.906, 3.855], [-5.033, -1.454, 3.856], [-1.259, 5.086, 3.855], [-2.517, -1.453, 3.856], [-3.778, 0.725, 3.86], [-5.038, 2.904, 3.856], [-1.253, 3.63, 4.365], [-1.256, -0.723, 4.365], [-3.775, -0.73, 4.373], [-3.778, 3.631, 4.363], [-5.038, 1.451, 4.372], [-2.518, 1.454, 4.373], [-5.036, -2.907, 4.376], [-1.248, 3.633, 5.907], [-3.782, 3.628, 5.905], [-1.26, -0.716, 5.906], [-3.776, -0.722, 5.922], [-2.518, 1.455, 5.923], [-5.035, -2.904, 5.934], [-5.038, 1.454, 5.92], [-2.516, 4.361, 6.364], [-2.52, 0.003, 6.423], [-5.029, 0.004, 6.422], [-3.78, 2.176, 6.419], [-6.296, 2.181, 6.437], [-1.26, 2.184, 6.438], [-3.771, -2.176, 6.438], [-2.518, 4.358, 7.881], [-5.041, -0.007, 7.996], [-3.784, 2.19, 7.991], [-2.501, 0.0, 7.997], [-1.257, 2.187, 8.036], [-6.295, 2.18, 8.036], [-3.772, -2.182, 8.038], [-2.483, -1.468, 8.448], [-2.527, 2.933, 8.45], [-1.28, 5.069, 8.449], [-1.252, 0.735, 8.495], [-5.041, 2.91, 8.492], [-5.033, -1.454, 8.499], [-3.773, 0.727, 8.512], [-2.532, 4.372, 10.15], [-4.934, -0.366, 10.436], [-4.161, 2.291, 10.416], [-2.222, 0.316, 10.439], [-5.029, -2.897, 11.312], [-1.211, 5.451, 12.101], [-2.82, -1.54, 12.103], [-2.23, 2.71, 12.104], [-3.78, 0.748, 12.844], [-5.315, -1.266, 13.525], [-1.203, 0.444, 13.593], [-4.766, 3.124, 13.526], [-2.507, 4.387, 14.339], [-3.436, -0.854, 15.147], [-2.53, 1.821, 15.102], [-5.305, 1.337, 15.18], [-5.008, -2.873, 15.894], [-1.543, -0.532, 16.644], [-3.709, 3.335, 16.685], [-0.933, 3.819, 16.608], [-3.73, 0.768, 17.451], [-5.957, 2.059, 18.264], [-3.778, -1.83, 18.194], [-1.474, 2.033, 18.262]]}}], "run_times": ["structure search with the learned potential PET-MAD, 2 runs (159 to 167 atoms): 1,004 to 1,425 s each on 16 vCPUs (AMD EPYC).", "r²SCAN relaxation in our DFT code, 2 runs (159 to 167 atoms): 150 to 180 s each on 16 vCPUs (AMD EPYC).", "r²SCAN single point in our DFT code (167 atoms): 688 s on 16 vCPUs (AMD EPYC).", "r²SCAN single point in our DFT code (159 atoms): 134 s on 16 vCPUs (AMD EPYC)."]}